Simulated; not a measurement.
{"formula": "TiNbSi2P2", "space_group": "P4mm", "property": "relaxed structure and formation energy", "method": {"name": "r²SCAN", "program": "dft", "known_error": "On compounds other than oxides and halides in our tests, it missed measured formation enthalpies by 0.06 eV per atom and volumes by 1.6% on average. Its competing phases and elements may have used any of our builds. Put on one zero, their energies agreed within 0.13 meV per atom in nine of ten, but about one magnetic run in fifty ended in another state."}, "notes": ["A learned potential took the relaxation's first steps, and DFT finished it. No distortion of lower symmetry was looked for, except any that an order of spins or orbitals brings, so the crystal may be unstable against one.", "The hull is built from a list of measured and predicted phases of these elements, in the same method. Most of those were relaxed by a learned potential and then loosely by DFT, which in a few left the potential's cell as it was.", "In our tests the cohesive energies of 22 transition metals missed by 0.4 eV per atom on average, and a compound carries its elements' errors in proportion.", "The states at the Fermi level are averaged over about 0.1 eV.", "A label such as P1 counts that element's sites, in the structure's order.", "Our list of phases has no other structure of this formula, so none was compared."], "structure": {"cell": {"a": 3.405, "c": 7.733}, "sites": [["Ti", "1a", 0, 0, 0], ["Nb", "1b", 0.5, 0.5, 0.4649], ["Si", "2c", 0.5, 0, 0.7347], ["P", "1a", 0, 0, 0.3344], ["P", "1b", 0.5, 0.5, 0.119]], "relaxed_in": "r²SCAN", "before_relaxation": {"source": "a calculated one from the Open Quantum Materials Database", "space_group": "P4mm", "cell": {"a": 3.407, "c": 7.745}, "sites": [["Ti", "1a", 0, 0, 0], ["Nb", "1b", 0.5, 0.5, 0.4652], ["Si", "2c", 0.5, 0, 0.7359], ["P", "1a", 0, 0, 0.3326], ["P", "1b", 0.5, 0.5, 0.1197]]}}, "values": {"formation_energy_eV_per_atom": -0.723, "energy_above_hull_meV_per_atom": 84, "cohesive_energy_eV_per_atom": 5.26, "band_gap_eV": 0.0, "states_at_fermi_level_per_eV_per_atom": 0.27, "unenhanced_sommerfeld_coefficient_mJ_per_K2_per_mol_of_atoms": 0.64, "density_g_per_cm3": 4.79, "volume_Å3_per_atom": 14.94, "magnetic_order": "none", "dimensions_of_bonding": 3, "is_polar": true, "nearest_neighbours_Å": {"Si–Si": 2.41, "Ti–P": 2.58, "Nb–P": 2.61}, "neighbours": {"Ti": "5 P (4 at 2.58 and 1 at 2.59 Å), 4 Si at 2.67 Å and 4 Ti at 3.41 Å", "Nb": "5 P (4 at 2.61 and 1 at 2.67 Å), 4 Si at 2.69 Å and 4 Nb at 3.41 Å", "Si": "4 Si at 2.41 Å, 2 Ti at 2.67 Å and 2 Nb at 2.69 Å", "P1": "1 Ti at 2.59 Å and 4 Nb at 2.61 Å [PTiNb₄ square pyramid]", "P2": "4 Ti at 2.58 Å and 1 Nb at 2.67 Å [PTi₄Nb square pyramid]"}, "lowest_mixture_of_other_formulas": [{"formula": "NbP", "space_group": "I4_1md", "share_of_atoms": 0.333, "formation_energy_eV_per_atom": -1.107, "structure_is_from": "the Materials Project"}, {"formula": "TiP", "space_group": "P6_3/mmc", "share_of_atoms": 0.333, "formation_energy_eV_per_atom": -1.314, "structure_is_from": "the Materials Project"}, {"formula": "Si", "share_of_atoms": 0.333}], "energy_above_that_mixture_meV_per_atom": 84}, "notes_on_the_results": {"notes": ["Through its 5 P, Ti shares edges with 4 Ti and 4 Nb, and corners with 4 Ti (Ti–P–Ti 138°). Through its 5 P, Nb shares edges with 4 Ti and 4 Nb, and corners with 4 Nb (Nb–P–Nb 135°). That count leaves out Si.", "The formation energy is relative to ω-Ti (lower in r²SCAN than its usual form), bcc Nb, diamond Si and black P (measured enthalpies usually start from red P or else from white P, which lies higher).", "No lower state came from starting with parallel or opposed spins."]}, "run_times": {"relaxation_and_ground_state": ["The learned potential PET-MAD, first guess at the structure, which DFT may not use (6 atoms): 15 s on 4 vCPUs (AMD EPYC).", "r²SCAN single point, 11 runs: from 7 s (6 atoms, 384 k-points, light settings) to 23 s (12 atoms, 192 k-points, spin-polarised, light settings) on 4 vCPUs (AMD EPYC), summing to 2.3 min.", "r²SCAN relaxation (6 atoms, 432 k-points, 6 steps): 18 s on 4 vCPUs (AMD EPYC).", "r²SCAN relaxation (6 atoms, 968 k-points, 4 steps): 9 s on 16 vCPUs (AMD EPYC).", "r²SCAN single point with band energies (6 atoms, 486 k-points, bands at 234 k-points): 16 s on 4 vCPUs (AMD EPYC).", "Together these used 15 vCPU-minutes."]}}